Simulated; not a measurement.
{"molecule": "SeCl(NHMe)", "what": "The cross section and rate for the ionisation of chloro(methylamido)selenium by electrons, with its polarisability, in the gas", "formula": "CH4ClNSe", "ligands": {"NHMe": "methylamido"}, "about": "Each species is calculated as one molecule in vacuum, in its lowest form found. Molecules are chosen to fill series, and some have never been made.", "series": ["The ions of MCl(NHMe), in the gas", "The ions of Se(NHMe)X, in the gas", "The ions of SeClX, in the gas", "The ions of SeCl₂₋ₙ(NHMe)ₙ, in the gas"], "method": {"structure": "The lowest form found of the neutral, a singlet, from starts that the learned potential OrbMol-v2 proposed. It was relaxed in ωB97X-D3(BJ), in PySCF.", "cross_section": "The binary-encounter-Bethe (BEB) model of Kim and Rudd (Phys. Rev. A 50, 3954), a formula with no fitted constant, on the binding and kinetic energies of Hartree–Fock orbitals from PySCF 2.15.1. Those are in def2-TZVP. The level with the largest share (94%) of the orbital that ωB97X-D3(BJ)'s ion lacks is moved to ωB97M-V's vertical ionisation energy, as is any that lies above that, and the others keep Hartree–Fock's energies, which are often too deep. The rates depend strongly on those levels, so they're rougher than the peak. It's the total over all the ions that a collision gives, but leaves out excitation followed by autoionisation. Orbitals of like energies are listed together. Atoms beyond Ne have that basis uncontracted, and SBKJC core potentials, after Huo and Kim (Chem. Phys. Lett. 319, 576). Ionisation from those cores is left out.", "on_G₀W₀'s_levels": "The same sum, on ωB97X-D3(BJ)'s orbitals in that basis, with their binding energies from PySCF's G₀W₀ (density-fitted, by analytic continuation), and with no level moved. Each estimates a band of the photoelectron spectrum, without spin–orbit coupling, though beyond about 20 eV a real band often breaks up into satellites. Levels that DFT puts deeper than 40 eV only keep DFT's energies, and are marked so. A level's make-up is Löwdin's, in the free atoms' orbitals.", "dipole_and_polarisability": "ωB97M-V without its VV10 term, in PySCF, with all electrons in x2c-TZVPPall and diffuse functions. The polarisability is the electronic part alone, from the dipole in small static fields."}, "checks_against_measurements": ["On 13 measured peak cross sections of main-group molecules (etchants, CO2 and halides of Si, Ga, Ge and Sn), BEB on Hartree–Fock's levels is off by a mean of 1.54 Å² (20.6%), and it misses the limits that were set beforehand (20% in values, 50% in their differences, and 85% of those with the right sign). Its mean signed error is -9.8%, and its largest is 3.71 Å². Its differences between related molecules are 38% off, and 10 of the 11 that are clearly not zero have the right sign. On those 13, BEB on G₀W₀'s levels is off by 22.7%, and misses the limits too. On 7 more (alcohols, oxides of nitrogen and C2H2), which are too few to judge, the two are off by 12.5% and 20.6%, or 16.1% and 19.5% with a rough value for SiMe4.", "The rates, and the cross sections away from the peak, aren't checked.", "On 240 measured photoelectron bands up to 20 eV, of 50 small closed-shell molecules with no metal (matched in order), G₀W₀ is off by a mean of 0.24 eV (1.6%) and at most 1.0 eV, which passes the limit of 3% that was set beforehand. On 58 measured first bands of closed shells, many with heavy atoms, G₀W₀ is off by a mean of 0.15 eV (1.3%) and at most 0.5 eV, which passes the limit of 3% that was set beforehand. Radicals' aren't checked.", "On 16 measured polarisabilities (of hydrides, halides, three metallocenes and OsO4), ωB97M-V is off by a mean of 0.31 Å³ (3.6%), which passes the limit of 6% that was set beforehand, as do its trends. It had no case like this one, so this counts as unchecked."], "vertical_ionisation_energy_eV": {"ωB97M-V": 8.94, "PBE0-D3(BJ)": 8.8, "r²SCAN-D4": 8.69, "B2GP-PLYP-D3(BJ)": 8.87, "CCSD(T)": 8.96}, "Hartree–Fock_orbitals_[binding_eV,kinetic_eV,electrons]": [[9.4, 20.4, 2, "moved to the ionisation energy"], [11.2, 39.7, 2], [12.1, 25.5, 2], [13.0, 21.5, 2], [13.6, 23.4, 2], [14.8, 28.6, 2], [16.4, 32.9, 2], [16.8, 26.8, 2], [18.3, 32.0, 2], [23.2, 27.2, 2], [25.9, 30.9, 2], [29.6, 16.0, 2], [33.4, 42.8, 2], [306.6, 435.9, 2], [424.5, 601.9, 2]], "BEB_cross_section_Å²": {"10 eV": 0.237, "12 eV": 0.756, "15 eV": 2.14, "20 eV": 4.85, "30 eV": 8.6, "50 eV": 11.6, "70 eV": 12.1, "100 eV": 11.6, "200 eV": 9.0, "500 eV": 5.18, "1000 eV": 3.11}, "its_peak": {"eV": 70, "Å²": 12.1}, "BEB_rate_coefficient_for_Maxwellian_electrons_m³_per_s": {"kT = 2 eV": {"value": 4.2e-16, "with_the_methods'_highest_and_lowest_ionisation_energies": [4.2e-16, 4.7e-16]}, "kT = 3 eV": {"value": 3e-15, "with_the_methods'_highest_and_lowest_ionisation_energies": [3e-15, 3.3e-15]}, "kT = 5 eV": {"value": 1.8e-14, "with_the_methods'_highest_and_lowest_ionisation_energies": [1.8e-14, 1.9e-14]}, "kT = 10 eV": {"value": 8.8e-14, "with_the_methods'_highest_and_lowest_ionisation_energies": [8.8e-14, 9.1e-14]}}, "on_G₀W₀'s_levels": {"G₀W₀_levels_[binding_eV,kinetic_eV,electrons,make-up]": [[9.0, 21.0, 2, "75% Se 4p, 22% Cl 3p"], [10.2, 41.0, 2, "63% N 2p, 20% Cl 3p"], [11.4, 26.0, 2, "80% Cl 3p"], [12.1, 21.3, 2, "77% Cl 3p, 20% Se 4p"], [12.9, 24.2, 2, "33% Se 4p, 31% Cl 3p"], [14.1, 28.5, 2, "35% C 2p, 29% H 1s"], [15.3, 32.1, 2, "31% N 2p, 29% C 2p"], [15.7, 28.4, 2, "42% C 2p, 21% H 1s"], [17.0, 32.4, 2, "36% N 2p, 23% C 2p"], [20.9, 30.6, 2, "27% Se 4s, 20% H 1s"], [22.9, 29.2, 2, "25% C 2s, 20% Se 4s"], [25.3, 17.4, 2, "69% Cl 3s"], [28.7, 41.9, 2, "47% N 2s"], [280.5, 435.5, 2, "99% C 1s", "DFT's"], [393.3, 601.4, 2, "100% N 1s", "DFT's"]], "BEB_cross_section_Å²": {"10 eV": 0.221, "12 eV": 0.911, "15 eV": 2.63, "20 eV": 5.7, "30 eV": 9.85, "50 eV": 13.0, "70 eV": 13.4, "100 eV": 12.8, "200 eV": 9.84, "500 eV": 5.63, "1000 eV": 3.37}, "its_peak": {"eV": 68, "Å²": 13.4}, "BEB_rate_coefficient_for_Maxwellian_electrons_m³_per_s": {"kT = 2 eV": 4.9e-16, "kT = 3 eV": 3.6e-15, "kT = 5 eV": 2.1e-14, "kT = 10 eV": 1e-13}, "agreement": "Its first level, at 8.99 eV, is within 1% of ωB97M-V's vertical ionisation energy. Its peak is 11% above that on Hartree–Fock's levels, and its rate at kT = 3 eV is 19% above theirs."}, "in_ωB97M-V": {"dipole_moment_D": 2.33, "mean_polarisability_Å³": 9.88}, "atoms_in_ωB97X-D3(BJ)_Å": "Se 0.000 0.000 0.000; Cl -0.070 0.031 2.197; C -2.774 -0.315 -0.119; N -1.474 -0.897 -0.437; H -2.809 0.703 -0.508; H -3.555 -0.904 -0.605; H -2.965 -0.286 0.959; H -1.410 -1.884 -0.231", "run_times": ["ωB97X-D3(BJ) relaxations of a neutral species, with its vibrations, and its single points in four functionals and with spin–orbit coupling, and its ions at that structure, its Hartree–Fock orbitals and its dipole in small fields, in PySCF (8 atoms): 488 s on 4 vCPUs (AMD EPYC).", "ωB97X-D3(BJ) single points of a neutral and its cation, with the neutral's Hartree–Fock orbitals and G0W0 levels, in PySCF (8 atoms): 38 s on 4 vCPUs (Intel Xeon)."]}